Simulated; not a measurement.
{"formula": "BaLa3Ti4O12", "space_group": "P1", "property": "orbital make-up of the electronic states", "method": {"name": "r²SCAN+U (U = 1.4 eV on Ti), with Löwdin's projections of the states", "program": "our DFT code", "known_error": "In our tests on eleven compounds of Cr to Ni, VASP's U, which acts on other orbitals than our DFT code's, gave the d states 1 to 9 points more of the valence edge, in one made the lowest empty state another band's, and moved the d states' centre up by up to 0.4 eV and the anion's p down by up to 0.6 in the five where those were compared, while another choice of orbitals often changes a share by 10 to 60% of itself."}, "notes": ["Our DFT code projects the states on free atoms' orbitals, made orthogonal by Löwdin's method, and our own script averages over energy, so counts and shares are approximate.", "A shell's centre is the mean energy of the middle 80% of its filled states, over all its element's atoms, and its marks are the means around their 10% and 90% points. Its count includes its share of the bonds, so a formally empty shell has one too.", "What a shell has below the lowest energy that is counted, as in the 2s bands of N, O and F, is left out, so its count can be short.", "Energies are from the valence-band top, and states are counted down to −12 eV, or −17 for Ba 5p. A shell may have gaps between its marks, so its centre is a mean and needn't be a level. Weight in a distant band can pull a mark far out, and the centre too.", "The U lowers the filled states of the shell that it acts on and raises the empty ones, so these figures depend on its size.", "The shares of the highest filled and the lowest empty state are means over any states that are degenerate with them. Those within 0.3 eV can differ, since a flatter band nearby can outweigh that state.", "The rest of the states lies in shells that aren't named, such as most elements' outer s, or in no orbital, as between the atoms. Most metals' empty p shells aren't projected on, so their neighbours' counts and shares take in part of that weight.", "The empty d shell of Ba is projected on for the shares, and not for the counts.", "The d shells of Ba and La are wide enough to take in part of the neighbours' states, so their weight in the filled states can be too high.", "The f shell of La is empty in the free atom, so its count is mixed in from other states, and its weight in the filled states depends much on the projection.", "r²SCAN puts the empty f levels of La too low, so their share of the lowest empty states can be too high.", "These states are calculated without spin–orbit coupling, which would split Ba 5p.", "The remaining notes are on the crystal's structure and ground state.", "r²SCAN+U can choose the wrong magnetic order, or give one to a crystal that really has none.", "A U can give moments to a compound with one d electron that really has none, as it does the metal SrVO₃, and VO₂, whose ions really pair.", "With a U, an order of the d orbitals can distort a crystal far more than it really does."], "caution": "The crystal's structure or ground state is in some doubt; see the notes after the results.", "values": {"filled_shells": {"Ba 5p": {"electrons_per_atom": 5.8, "centre_eV": -13.04, "lower_mark_eV": -13.2, "upper_mark_eV": -11.0}, "La 5d": {"electrons_per_atom": 1.1, "centre_eV": -5.42, "lower_mark_eV": -6.6, "upper_mark_eV": -3.8}, "La 4f": {"electrons_per_atom": 0.2, "centre_eV": -4.42, "lower_mark_eV": -6.0, "upper_mark_eV": -2.3}, "Ti 3d": {"electrons_per_atom": 2.1, "centre_eV": -4.2, "lower_mark_eV": -6.5, "upper_mark_eV": -0.2}, "O 2p": {"electrons_per_atom": 4.9, "centre_eV": -4.91, "lower_mark_eV": -6.4, "upper_mark_eV": -3.5}}, "shares_within_0.3_eV_of_the_valence_band_top_percent": {"Ti 3d": 79, "O 2p": 15, "La 5d": 2, "La 4f": 2, "the rest": 1}, "shares_within_0.3_eV_of_the_conduction_band_bottom_percent": {"Ti 3d": 78, "O 2p": 10, "La 4f": 5, "La 5d": 4, "Ba 5d": 1, "the rest": 2}, "shares_of_the_highest_filled_state_percent": {"Ti 3d": 76, "O 2p": 19, "La 4f": 2, "La 5d": 1, "the rest": 1}, "shares_of_the_lowest_empty_state_percent": {"Ti 3d": 89, "La 4f": 4, "La 5d": 3, "O 2p": 2, "Ba 5d": 1, "the rest": 1}, "other_spins_edge_below_the_valence_band_top_eV": 3.09, "other_spins_edge_above_the_conduction_band_bottom_eV": 0.06, "top_and_bottom_have_opposite_spins": false}, "structure": {"cell": {"a": 5.632, "b": 5.664, "c": 7.943, "alpha": 90.22, "beta": 90.21, "gamma": 90.01}, "sites": [["Ba", "1a", 0, 0, 0], ["La", "1a", 0.0511, 0.9886, 0.4999], ["La", "1a", 0.4871, 0.4896, 0.9994], ["La", "1a", 0.5442, 0.4955, 0.4985], ["Ti", "1a", 0.0166, 0.4933, 0.7481], ["Ti", "1a", 0.0167, 0.4937, 0.2511], ["Ti", "1a", 0.5201, 0.997, 0.2507], ["Ti", "1a", 0.5206, 0.9965, 0.7476], ["O", "1a", 0.0408, 0.538, 0.0088], ["O", "1a", 0.2392, 0.2307, 0.7643], ["O", "1a", 0.2453, 0.2374, 0.2334], ["O", "1a", 0.2869, 0.7164, 0.2985], ["O", "1a", 0.304, 0.7232, 0.7077], ["O", "1a", 0.5096, 0.9197, 0.0072], ["O", "1a", 0.5237, 0.0646, 0.4945], ["O", "1a", 0.7183, 0.2849, 0.7826], ["O", "1a", 0.7317, 0.2929, 0.2143], ["O", "1a", 0.8015, 0.7631, 0.2942], ["O", "1a", 0.8051, 0.7696, 0.7083], ["O", "1a", 0.9919, 0.4163, 0.4934]], "relaxed_in": "r²SCAN+U (U = 1.4 eV on Ti)", "starting_structure": "a guess, made by putting other elements into another crystal's structure, and relaxing or resizing it with learned potentials"}, "ground_state": {"method": "r²SCAN+U", "program": "our DFT code", "energy_above_hull_meV_per_atom": 6, "magnetic_order": "ferromagnetic", "kind_of_order_is_decided_in_this_method": false}, "notes_on_the_results": {"notes": ["The highest energy at which Ba 5p holds most of the states is −12.80 eV, and the next band begins 5.60 eV above that.", "The remaining notes are on the crystal's structure and ground state.", "The crystal's relaxation began in space group Pm with 20 atoms in the primitive cell, and didn't keep that symmetry.", "The magnetic order is undecided, since the lowest states are too close to rank with confidence.", "The electrons with a U may settle in several states, and this is the lowest that a search found in this cell."]}, "run_times": {"this_property": ["Our DFT code, r²SCAN+U single point with density of states, 2 runs (20 atoms, 100 k-points, 700-point k-mesh for the density of states, spin-polarised): 7.4 to 12 min each on 16 vCPUs (Intel Xeon).", "Of these, the runs added for the analysis of the shells (methods run: r²SCAN+U) used 2.0 vCPU-hours.", "Of these, the runs added for the analysis of the band edges (methods run: r²SCAN+U) used 3.1 vCPU-hours.", "A calculation may also rest on runs that weren't added for it."]}}